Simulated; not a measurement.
{"subject": "a clean grain boundary", "material": "Ir (fcc)", "boundary": "Σ9 (114)[1-10] symmetric tilt boundary", "method": "Plane-wave PAW DFT in our DFT code, at 0 K, without vibrations or spin–orbit coupling. The cell is a periodic bicrystal of 50 atoms, with two equivalent boundaries about 12 Å apart. r²SCAN relaxed its atoms (to 0.01 eV/Å, from a shaken start in place of the program's test for saddles) and its third vector, with the other two held at r²SCAN's bulk lattice. The boundary's energy is the bicrystal's excess over the perfect crystal, on the same k-points in the plane. The work of separation is the energy to part one boundary into two faces in the same repeat, so it has no plastic work and no larger reconstruction. The faces are as the cut leaves them, and may keep part of the boundary. r²SCAN relaxed the faces on a coarser mesh, and their energy is on the bicrystal's. The values in PBEsol and RPBE are single points on r²SCAN's structures, scaled evenly to each method's own bulk volume. The bicrystal's mesh has 104 k-points, a Gaussian smearing of 0.15 eV is extrapolated to none, and the smooth cutoff's middle is 570 eV in r²SCAN, 450 eV in PBEsol and 450 eV in RPBE. The search for lower electronic states was on for these energies.", "search": "Potentials only proposed the structures. 18,417 trials, many with annealing, varied the grains' slide and the boundary's number of atoms, in repeats of up to 3 coincidence cells. Most ran on the learned potential NEP89, and the learned potential PET-MAD ranked the best. The first two searches, which were independent, ended on the same energy. r²SCAN relaxed 3 candidates, and this is the lowest that ended soundly, or the simplest within 0.003 J/m² plus 0.7% of it. The cut is the weakest that the potential found among 35 flat and wavy ones, with the two weakest compared in r²SCAN.", "lab_check": "This sort missed its lab check, of clean boundaries in metals. The median of three of our higher-energy boundaries stood for a polycrystal. The energies were measured hot, and ours are at 0 K. Works of separation are unchecked.", "our_tests": "These are of samples from all our crystals. Of 62 boundaries searched again, about three times as long and from other seeds, 4 fell by 3 to 5% in energy and no other by over 1%. In 30, grains 1.7 times as thick changed the energy by 1.3% on average (at most 6.5%), and the excess volume by 0.03 Å (10% of its mean). Relaxing 13 again, with no symmetry and the program's own tolerances and test for saddles, left 12 within 0.5%, while one grain of the other transformed. On six, VASP's r²SCAN was within 3% of our DFT code's in the work of separation, and in the energy within 4%, or 0.003 J/m² for a twin of 0.02.", "doubts": ["Some of these results are doubtful; see the notes after them."], "geometry": {"relation": "The upper grain is the lower one turned by 180° about the boundary's normal.", "disorientation_deg": 38.9, "lower_grain's_directions": {"x": "[1-10]", "y": "[22-1]"}, "r²SCAN_lattice_constants_A": [3.845, 3.845, 3.845], "in_series": ["symmetric tilt about [1-10], at 38.9° (the tilt angle, which is 0° on (001))", "the misorientation of the (114) twin, on other planes through [1-10], at 0.0° (the plane's inclination to (114))"]}, "boundary_energy_J_m2": {"r²SCAN": 1.63, "PBEsol": 1.736, "RPBE": 1.478}, "work_of_separation_J_m2": {"r²SCAN": 4.85, "PBEsol": 5.19, "RPBE": 3.98}, "agreement": "The methods agree on the sign of the boundary's energy, and span 16% of r²SCAN's value. The methods agree on the sign of the work of separation, and span 25% of r²SCAN's value.", "r²SCAN_form": {"about": "A bond joins atoms within 3.28 Å. An atom is disturbed if its nearest shells, of twelve or more atoms, lie, as a root mean square, over a tenth of the shortest bond from their places in either grain. A hole's radius is the distance from its middle to the nearest nucleus. Counts are for one boundary.", "excess_volume_A3_per_A2": 0.31, "repeat_in_coincidence_cells": 1, "repeat's_area_A2": 31.4, "the_boundary's_plane_is": "no mirror or glide plane", "disturbed_atoms_per_nm2": 38.3, "net_bonds_missing_per_nm2": 19.1, "bonds_cut_in_separation_per_nm2": 44.6, "shortest_distances_A": {"bicrystal": {"Ir–Ir": 2.56}, "bulk": {"Ir–Ir": 2.72}}, "roomiest_hole's_radius_A": {"bicrystal": 2.07, "bulk": 1.92}}, "r²SCAN_sites": {"about": "The 12 most disturbed of the boundary's unlike sites, and then the bulk's.", "columns": ["element", "height_over_the_boundary_A", "in_each_repeat", "bonds", "shortest_bond_A", "mean_bond_A", "voronoi_volume_A3", "bader_charge_e"], "rows": [["Ir", 0.78, 1, 11, 2.65, 2.76, 15.6, 0.02], ["Ir", -1.62, 1, 11, 2.61, 2.68, 14.3, -0.05], ["Ir", 0.51, 1, 11, 2.61, 2.72, 15.0, -0.02], ["Ir", 1.78, 1, 12, 2.72, 2.79, 15.4, -0.04], ["Ir", -0.88, 1, 10, 2.67, 2.71, 15.4, 0.01], ["Ir", -1.81, 1, 11, 2.65, 2.73, 15.2, 0.0], ["Ir", -0.46, 1, 11, 2.56, 2.71, 14.6, -0.03], ["Ir", 2.72, 1, 11, 2.61, 2.67, 14.2, -0.01], ["Ir", -3.01, 1, 11, 2.56, 2.68, 14.2, 0.0], ["Ir", 3.38, 1, 11, 2.64, 2.71, 14.7, 0.0], ["Ir", -2.2, 1, 11, 2.7, 2.76, 15.8, 0.04], ["Ir", 0.57, 1, 11, 2.72, 2.75, 15.4, -0.01], ["Ir", "bulk", null, 12, 2.72, 2.72, 14.2, 0.0]]}, "r²SCAN_other_forms": [{"repeat_in_coincidence_cells": 1, "boundary_energy_J_m2": 1.647, "excess_volume_A3_per_A2": 0.18}, {"repeat_in_coincidence_cells": 1, "boundary_energy_J_m2": 1.682, "excess_volume_A3_per_A2": 0.2}], "r²SCAN_structure": {"about": "The relaxed bicrystal, in Cartesian Å. One boundary lies at z = 11.64, and the other at about 0.", "cell": [[2.719, 0.0, 0.0], [0.0, 11.535, 0.0], [0.0, 0.0, 23.283]], "atoms": ["Ir 2.04 9.46 0.51", "Ir 0.68 4.57 0.57", "Ir 0.68 0.23 0.78", "Ir 0.68 7.23 1.70", "Ir 2.04 2.50 1.78", "Ir 0.68 9.69 2.72", "Ir 2.04 5.19 2.88", "Ir 0.68 0.72 3.38", "Ir 2.04 7.77 3.96", "Ir 0.68 3.27 4.18", "Ir 2.04 10.38 4.89", "Ir 0.68 5.84 5.20", "Ir 2.04 1.37 5.62", "Ir 0.68 8.44 6.21", "Ir 2.04 3.90 6.46", "Ir 0.68 10.97 7.14", "Ir 2.04 6.52 7.49", "Ir 0.68 1.96 7.90", "Ir 2.04 9.04 8.52", "Ir 0.68 4.58 8.64", "Ir 2.04 0.10 9.44", "Ir 0.68 7.13 9.83", "Ir 2.04 2.73 10.02", "Ir 0.68 9.71 10.77", "Ir 0.68 4.84 11.19", "Ir 0.68 2.08 12.15", "Ir 2.04 6.96 12.21", "Ir 2.04 11.31 12.42", "Ir 2.04 4.30 13.34", "Ir 0.68 9.04 13.43", "Ir 2.04 1.84 14.36", "Ir 0.68 6.35 14.52", "Ir 2.04 10.82 15.02", "Ir 0.68 3.77 15.60", "Ir 2.04 8.26 15.82", "Ir 0.68 1.16 16.53", "Ir 2.04 5.69 16.85", "Ir 0.68 10.17 17.26", "Ir 2.04 3.09 17.85", "Ir 0.68 7.64 18.10", "Ir 2.04 0.56 18.78", "Ir 0.68 5.01 19.13", "Ir 2.04 9.58 19.54", "Ir 0.68 2.49 20.16", "Ir 2.04 6.96 20.28", "Ir 0.68 11.44 21.08", "Ir 2.04 4.41 21.48", "Ir 0.68 8.80 21.66", "Ir 2.04 1.83 22.41", "Ir 2.04 6.69 22.83"]}, "notes_on_the_results": {"doubts": ["Few or none of the search's random starts led straight to this form, so a lower one may well exist.", "With all its atoms free, the cleaved cell's thin grains or its second boundary changed, and r²SCAN's work of separation was 4.76 J/m². So the half of it around that boundary was held, which can leave the work a few per cent high.", "On the final mesh the cleaved cell has a force of 0.6 eV/Å left, counting its held atoms."]}, "run_times": ["search for the boundary's low forms, on the learned potential NEP89 (in LAMMPS) and the learned potential PET-MAD, 5 runs: 1,203 to 1,500 s each on 16 vCPUs (AMD EPYC, Intel Xeon).", "r²SCAN relaxation of the bulk, in our DFT code (1 atoms): 14 s on 16 vCPUs (AMD EPYC).", "r²SCAN relaxation of one form of the boundary, with single points of it and of the perfect crystal, in our DFT code, 3 runs (50 to 54 atoms): 176 to 191 s each on 16 vCPUs (AMD EPYC).", "search for the boundary's lowest vacancy and self-interstitial, on the search's potentials (200 atoms): 166 s on 16 vCPUs (AMD EPYC).", "r²SCAN relaxation of the boundary's supercell, in our DFT code, 2 runs (200 atoms): 209 to 363 s each on 16 vCPUs (AMD EPYC).", "search for the weakest cut, on the learned potential PET-MAD, 2 runs (50 atoms): 81 to 84 s each on 16 vCPUs (AMD EPYC).", "r²SCAN relaxation and single point of the cleaved cell, in our DFT code, 4 runs (50 atoms): 680 to 1,152 s each on 16 vCPUs (AMD EPYC).", "r²SCAN single points of the bicrystal and the perfect crystal, in our DFT code, 3 runs (50 to 54 atoms): 881 to 1,262 s each on 16 vCPUs (AMD EPYC).", "PBEsol relaxation of the bulk, in our DFT code (1 atoms): 16 s on 16 vCPUs (AMD EPYC).", "PBEsol single points of the bicrystal and the perfect crystal, in our DFT code (50 atoms): 311 s on 16 vCPUs (AMD EPYC).", "PBEsol single point of the cleaved cell, in our DFT code (50 atoms): 287 s on 16 vCPUs (AMD EPYC).", "RPBE relaxation of the bulk, in our DFT code (1 atoms): 12 s on 16 vCPUs (AMD EPYC).", "RPBE single points of the bicrystal and the perfect crystal, in our DFT code (50 atoms): 307 s on 16 vCPUs (AMD EPYC).", "RPBE single point of the cleaved cell, in our DFT code (50 atoms): 421 s on 16 vCPUs (AMD EPYC)."]}